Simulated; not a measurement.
{"formula": "Zr2Pd4Zn3", "space_group": "C2/m", "property": "Bader charges", "method": {"name": "r²SCAN, with Bader's analysis of the density", "program": "our DFT code", "known_error": "In our tests on over 100 crystals, our DFT code's and VASP's mean charges of an element differed by 0.01 e in the median, and by about 0.3 e at most, in perchlorates, where our DFT code's match a calculation with all the electrons."}, "notes": ["Sites are numbered by element in the order of the structure's list, and are given only where an element's atoms differ by 0.05 e or more.", "A Bader charge is not an oxidation state: in a salt it's usually smaller, and in an alloy it also counts how the atoms share the space.", "Our own script averages the atoms' charges, and gives any maximum of the density on a bond between two like atoms of a non-metal or metalloid to those atoms.", "Electrons between the atoms, as in an electride, count as an atom's unless the density has a maximum there."], "values": {"mean_charges_e": {"Zr": 1.66, "Pd": -0.85, "Zn": 0.03}, "charges_of_unlike_sites_e": {"Zn1": 0.08, "Zn2": 0.0}, "mean_basin_volumes_Å3": {"Zr": 13.3, "Pd": 18.7, "Zn": 13.7}}, "structure": {"cell": {"a": 8.709, "b": 4.039, "c": 8.485, "beta": 107.11}, "sites": [["Zr", "4i", 0.3194, 0, 0.7751], ["Pd", "4i", 0.0222, 0, 0.3391], ["Pd", "4i", 0.3425, 0, 0.1097], ["Zn", "2a", 0, 0, 0], ["Zn", "4i", 0.3505, 0, 0.4417]], "relaxed_in": "r²SCAN", "starting_structure": "a calculated one from the Alexandria database"}, "ground_state": {"method": "r²SCAN", "program": "our DFT code", "energy_above_hull_meV_per_atom": 27, "magnetic_order": "none"}, "run_times": {"this_property": ["Our DFT code, r²SCAN single point with Bader charges (9 atoms, 576 k-points): 15 s on 16 vCPUs (AMD EPYC)."]}}